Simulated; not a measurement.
{"formula": "K3SiS3", "space_group": "C2/m", "property": "refractive index and optical absorption", "method": {"name": "r²SCAN+rVV10 by independent particles, moved to HSE06's gap, without excitons, local fields, phonons or spin–orbit coupling", "program": "dft", "known_error": "In our tests on 54 crystals with direct gaps over 1.2 eV, it missed the refractive index measured below the gap by 3% on average, while Abbe numbers were about a quarter too high, and absorption near the edge was often only half the measured."}, "notes": ["Coordinates of k are in the reciprocal axes of the conventional cell.", "The remaining notes are on the crystal's structure and ground state.", "The gap in r²SCAN+rVV10 is typically 20 to 30% too narrow, by our tests."], "structure": {"cell": {"a": 8.571, "b": 12.187, "c": 8.022, "beta": 116.28}, "sites": [["K", "4e", 0.25, 0.25, 0], ["K", "4h", 0, 0.1688, 0.5], ["K", "4i", 0.2798, 0, 0.3145], ["Si", "4i", 0.3842, 0, 0.847], ["S", "4i", 0.1393, 0, 0.86], ["S", "8j", 0.0954, 0.3562, 0.2951]], "relaxed_in": "r²SCAN+rVV10", "starting_structure": "a calculated one, made by putting other elements into a structure from the Materials Project or the Crystallography Open Database and relaxing it with the learned potential PET-OMat"}, "values": {"refractive_index_at_long_wavelengths": 1.93, "electronic_permittivity": 3.71, "refractive_index_at_589_nm": 1.99, "refractive_index_at_589_nm_by_polarisation": {"at 48° from c": 1.95, "at 21° from a": 2.0, "along b": 2.01}, "birefringence_at_long_wavelengths": 0.056, "birefringence_at_589_nm": 0.061, "abbe_number": 21, "onset_of_direct_absorption_at_1_per_μm_eV": 4.26, "onset_above_band_gap_eV": 0.25, "onset_of_direct_absorption_at_10_per_μm_eV": 4.68, "direct_absorption_at_589_nm_per_μm": 0, "efficiency_of_an_ideal_solar_cell_0.5_μm_thick_by_direct_absorption_percent": 0.0}, "ground_state": {"method": "r²SCAN+rVV10", "program": "dft", "energy_above_hull_meV_per_atom": 0, "magnetic_order": "none"}, "notes_on_the_results": {"notes": ["Every transition is moved up by 0.59 eV, which makes the least direct gap 4.23 eV, as in HSE06. The band gap in HSE06 is 4.01 eV, and without phonons nothing is absorbed between the two.", "The transition across r²SCAN+rVV10's least direct gap, at a point near k = (0.16, 0, 0.31), is allowed: its Kane energy 2|p|²/m is 1.02 eV, as a mean over polarisations.", "Some polarisation reaches 1 per μm at 4.23 eV, and at 4.55 eV all of them do, a spread of 0.32 eV. The first polarisation lies at 43° from c and the last along b, 90° apart.", "Up to 11 eV, the mean ε₂, smoothed by 0.1 eV, has peaks of 4.9 at 6.6 eV and 6.1 at 8.0 eV.", "The onsets share the error of HSE06's gap. In our tests on crystals other than halides to which it gave 4 to 6 eV, HSE06 missed 14 measured band gaps by 0.4 eV on average, nearly always too narrow, and 28 edges of absorption by as much, either way."]}, "run_times": {"this_property": ["HSE06 single point with band energies (14 atoms, 20 k-points, bands at 7 k-points): 12 s on 16 vCPUs (AMD EPYC).", "r²SCAN+rVV10 single point with independent-particle optics (14 atoms, 48 k-points, 12-point k-mesh for the optics, 117 bands, k·p interpolation between the k-points): 2.2 min on 4 vCPUs (Intel Xeon).", "r²SCAN+rVV10 single point with independent-particle optics (14 atoms, 48 k-points, 1 k-point for the optics, 34 empty bands): 74 s on 4 vCPUs (Intel Xeon).", "Together these used 17 vCPU-minutes."]}}